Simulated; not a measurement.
{"formula": "Ni2P", "space_group": "P-62m", "property": "relaxed structure and ground state", "method": {"name": "HSEsol", "program": "dft", "in_general": "The crystal is relaxed with density functional theory in a plane-wave PAW code, using HSEsol, a hybrid of PBEsol with a quarter of exact exchange at short range, with spin. DFT starts from a learned potential's guess (PET-MAD or PET-OMat) where that lies near the starting structure, and from the starting structure too where the guess goes far. A few collinear magnetic orders are tried wherever a moment survives, and the relaxation keeps the starting symmetry unless such an order lowers it. All this is at 0 K, for perfectly ordered crystals, without zero-point energy, spin–orbit coupling, a Hubbard U or long-range dispersion forces. Here r²SCAN relaxes each crystal first and searches its magnetic orders. HSEsol then relaxes it again on a coarser k-mesh, and its energy is corrected to the usual mesh by the change that r²SCAN shows between the two. In HSE06, where we tested it, that leaves an error of about 2 meV per atom in an insulator, and up to 20 in a metal. Where both functionals give a crystal no moments and a gap of over 0.15 eV, and r²SCAN shows that the coarser mesh displaces its structure, that is corrected in the same way.", "caveats": ["Elemental Ni's magnetic order and energy are in doubt, since its d orbitals have several states. In our tests in HSE06, a ferromagnet of lower symmetry lay 0.05 eV per atom below the cubic one that was compared.", "HSEsol keeps HSE06's screening length, which HSE06's authors chose partly by its agreement with 13 solids' measured band gaps."]}, "notes": ["HSEsol began from r²SCAN's result, and ran on a coarser k-mesh. Its energy is corrected to the usual mesh by the change that r²SCAN shows between the two, which in a metal leaves it uncertain by 5 to 20 meV per atom.", "Elemental Ni's magnetic order and energy are in doubt, since its d orbitals have several states. In our tests in HSE06, a ferromagnet of lower symmetry lay 0.05 eV per atom below the cubic one that was compared."], "structure": {"cell": {"a": 5.758, "c": 3.275}, "sites": [["Ni", "3f", 0.4092, 0, 0], ["Ni", "3g", 0.7434, 0, 0.5], ["P", "1a", 0, 0, 0], ["P", "2d", "1/3", "2/3", 0.5]], "relaxed_in": "HSEsol", "starting_structure": "a measured one from the Crystallography Open Database", "before_relaxation": {"space_group": "P-62m", "cell": {"a": 5.859, "c": 3.382}, "sites": [["Ni", "3f", 0.4043, 0, 0], ["Ni", "3g", 0.7425, 0, 0.5], ["P", "1a", 0, 0, 0], ["P", "2d", "1/3", "2/3", 0.5]]}}, "values": {"volume_Å3_per_atom": 10.45, "density_g_per_cm3": 7.86, "formation_energy_eV_per_atom": -0.621, "band_gap_eV": 0.0, "magnetic_order": "none"}, "measured": ["Measured at an unlisted temperature: a = 5.859 Å and c = 3.382 Å (Arkiv foer Kemi 23, 335, 1965; COD 1537576). The relaxed volume is 6.5% smaller. In the measured cell, the relaxed fractional coordinates put every atom within 0.03 Å of its measured place."], "notes_on_the_results": {"notes": ["Relaxed Ni₂P: space group P-62m, 9 atoms in the primitive cell, 10.45 Å³ per atom, 7.86 g/cm³", "Neighbours: Ni1 has 5 P (1 at 2.36 and 4 at 2.39 Å) and 6 Ni (2 at 2.53 and 4 at 2.63 Å). Ni2 has 4 P (2 at 2.17 and 2 at 2.21 Å) and 8 Ni (2 at 2.53, 2 at 2.56 and 4 at 2.63 Å) [NiP₄ tetrahedron, angles 96 to 116°]. P1 has 9 Ni (6 at 2.21 and 3 at 2.36 Å) [PNi₉ tricapped trigonal prism]. P2 has 9 Ni (3 at 2.17 and 6 at 2.39 Å) [PNi₉ tricapped trigonal prism].", "Formation energy: −0.621 eV per atom, from ferromagnetic fcc Ni (space group Fm-3m) and black P (space group Cmce; measured enthalpies usually start from red P or else from white P, which lies higher).", "Magnetism: no moments. No lower state with moments came from a search in r²SCAN, or from a start with high spins in HSEsol.", "r²SCAN had relaxed the crystal to 10.89 Å³ per atom.", "Band gap (HSEsol): none, so it is a metal."]}, "run_times": {"this_calculation": ["r²SCAN single point, 12 runs (9 atoms): from 5 s (200 k-points) to 27 s (396 k-points, spin-polarised, light settings) on 4 vCPUs, summing to 2.8 min.", "r²SCAN single point, 2 runs (18 atoms, spin-polarised, light settings): 10 s (198 k-points) and 26 s (6×6×6 k-mesh) on 16 vCPUs.", "r²SCAN relaxation (9 atoms, 539 k-points, 6 steps): 27 s on 4 vCPUs (Intel Xeon Platinum 8259CL).", "HSEsol single point, 3 runs (9 atoms, 200 k-points): from 37 s to 2.5 min (spin-polarised) on 16 vCPUs (AMD EPYC), summing to 4.6 min.", "HSEsol relaxation (9 atoms, 200 k-points, 6 steps): 2.2 min on 16 vCPUs (AMD EPYC).", "Together these used 2.2 vCPU-hours."]}}